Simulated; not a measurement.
{"series": "Exchange of acac in M(acac) with H2O, in the gas", "what_changes": "the central atom, M", "about": "These values are gathered from the members' own records, and the series may have further members that aren't given here. A pair of members is compared in the methods that have both. The methods disagree on it if two put it in opposite orders, each by more than any stated margin, and it's otherwise too close to tell if one is within that margin. Signs are counted likewise. A percentage is null where the mean size is within the margin. Agreement between methods doesn't show that they're right.", "quantities": [{"quantity": "the reaction's enthalpy at 298 K, in kJ/mol", "methods_and_checks": ["Single points, in Gaussian bases, on PBE0-D3(BJ) structures, with shared vibrational and spin–orbit terms. CCSD(T) is in a triple-zeta basis, with MP2's correction to quadruple zeta. A member may never have been made. The check that follows covers only the members that are marked as within it. On 30 measured exchange enthalpies (nearly all the mean, per ligand, of replacing all of a centre's halides, methyls or hydrides with HF or water), ωB97M-V is off by a mean of 5 kJ/mol (11%), and passes the marks that were set beforehand."], "members": [{"member": "Li(acac)", "ωB97M-V": 145.1, "PBE0-D3(BJ)": 146.5, "r²SCAN-D4": 144.2, "ωB97M(2)": 144.5, "CCSD(T)": 145.6}, {"member": "Cu(acac)", "note": "CCSD(T) is unsure for Cu(OH), whose T1 diagnostic is 0.041.", "ωB97M-V": 111.6, "PBE0-D3(BJ)": 108.4, "r²SCAN-D4": 112.4, "ωB97M(2)": 122.2, "CCSD(T)": 130.8}, {"member": "Ag(acac)", "ωB97M-V": 92.9, "PBE0-D3(BJ)": 83.9, "r²SCAN-D4": 81.8, "ωB97M(2)": 92.9, "CCSD(T)": 93.7}, {"member": "Ga(acac)", "ωB97M-V": 52.7, "PBE0-D3(BJ)": 51.3, "r²SCAN-D4": 52.5, "ωB97M(2)": 52.9, "CCSD(T)": 53.5}, {"member": "In(acac)", "ωB97M-V": 72.9, "PBE0-D3(BJ)": 69.4, "r²SCAN-D4": 71.5, "ωB97M(2)": 73.0, "CCSD(T)": 74.7}], "agreement": {"margin": 4.0, "all methods": {"on_each_member's_sign": {"agree": 5, "disagree": 0}, "on_each_pair's_order": {"agree": 10, "disagree": 0}}, "PBE0-D3(BJ) against ωB97M-V": {"on_each_member's_sign": {"agree": 5, "disagree": 0}, "on_each_pair's_order": {"agree": 10, "disagree": 0}, "mean_difference": -3.14, "mean_absolute_difference_as_percent_of_the_mean_size": 3.9, "mean_absolute_difference_in_changes_between_members_as_percent_of_their_mean_size": 10.2}, "r²SCAN-D4 against ωB97M-V": {"on_each_member's_sign": {"agree": 5, "disagree": 0}, "on_each_pair's_order": {"agree": 10, "disagree": 0}, "mean_difference": -2.56, "mean_absolute_difference_as_percent_of_the_mean_size": 3.0, "mean_absolute_difference_in_changes_between_members_as_percent_of_their_mean_size": 11.2}, "ωB97M(2) against ωB97M-V": {"on_each_member's_sign": {"agree": 5, "disagree": 0}, "on_each_pair's_order": {"agree": 10, "disagree": 0}, "mean_difference": 2.06, "mean_absolute_difference_as_percent_of_the_mean_size": 2.4, "mean_absolute_difference_in_changes_between_members_as_percent_of_their_mean_size": 10.1}, "CCSD(T) against ωB97M-V": {"on_each_member's_sign": {"agree": 5, "disagree": 0}, "on_each_pair's_order": {"agree": 10, "disagree": 0}, "mean_difference": 4.62, "mean_absolute_difference_as_percent_of_the_mean_size": 4.9, "mean_absolute_difference_in_changes_between_members_as_percent_of_their_mean_size": 17.2}}}]}